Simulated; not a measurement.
{"formula": "C8H24Br2N4", "space_group": "P2_1/c", "property": "relaxed structure and formation energy", "method": {"name": "r²SCAN+rVV10", "program": "dft", "known_error": "On molecular and organic crystals with hydrogen in our tests, none with a Hubbard U, it put 14 formation energies 0.1 eV per atom below their measured enthalpies, and made volumes 5% too small, on average. Its competing phases and elements may have used any of our builds. Put on one zero, their energies agreed within 0.13 meV per atom in nine of ten, but about one magnetic run in fifty ended in another state."}, "notes": ["The hull is built from a list of measured and predicted phases of these elements, in the same method. Most of those were relaxed by a learned potential and then loosely by DFT, which in a few left the potential's cell as it was.", "The formation energy leaves out zero-point energy, which matters with so much hydrogen, and in our tests those of compounds rich in N–H bonds lay 0.06 to 0.19 eV per atom below their measured enthalpies.", "The cohesive energy is relative to free atoms, and not to free molecules.", "An organic compound can lie far above the hull and still keep, since its bonds change only over high barriers.", "The groups are judged by their atoms' distances, and leave out bonds to metals.", "A label such as C1 counts that element's sites, in the structure's order.", "The formation energy is relative to graphite, H₂ molecules, N₂ molecules and solid Br₂.", "Our list of phases has no other structure of this formula, so none was compared.", "In a crystal of molecules, the gap in r²SCAN+rVV10 was typically 35 to 45% narrower than by G₀W₀ in our tests."], "structure": {"cell": {"a": 5.791, "b": 12.478, "c": 9.294, "beta": 100.34}, "sites": [["C", "4e", 0.0289, 0.2157, 0.1396], ["C", "4e", 0.0796, 0.524, 0.0657], ["C", "4e", 0.096, 0.6319, 0.2838], ["C", "4e", 0.2208, 0.1695, 0.0667], ["H", "4e", 0.0998, 0.2217, 0.7177], ["H", "4e", 0.101, 0.7545, 0.4442], ["H", "4e", 0.146, 0.1177, 0.9755], ["H", "4e", 0.173, 0.0364, 0.3119], ["H", "4e", 0.1681, 0.5682, 0.3606], ["H", "4e", 0.1797, 0.0391, 0.6319], ["H", "4e", 0.2088, 0.5767, 0.0283], ["H", "4e", 0.2435, 0.6711, 0.2465], ["H", "4e", 0.2324, 0.1863, 0.4445], ["H", "4e", 0.3485, 0.1221, 0.1411], ["H", "4e", 0.4501, 0.2002, 0.5929], ["H", "4e", 0.4593, 0.2246, 0.9423], ["N", "4e", 0.0564, 0.0879, 0.3465], ["N", "4e", 0.35, 0.2425, 0.5076], ["Br", "4e", 0.367, 0.6114, 0.7012]], "relaxed_in": "r²SCAN+rVV10", "before_relaxation": {"source": "a measured one from the Crystallography Open Database", "space_group": "P2_1/c", "cell": {"a": 5.964, "b": 12.573, "c": 9.437, "beta": 100.24}, "sites": [["C", "4e", 0.0303, 0.213, 0.1389], ["C", "4e", 0.0774, 0.5244, 0.0649], ["C", "4e", 0.092, 0.6297, 0.284], ["C", "4e", 0.2163, 0.1672, 0.0657], ["H", "4e", 0.079, 0.233, 0.698], ["H", "4e", 0.086, 0.748, 0.428], ["H", "4e", 0.136, 0.121, 0.984], ["H", "4e", 0.146, 0.041, 0.319], ["H", "4e", 0.146, 0.571, 0.347], ["H", "4e", 0.163, 0.033, 0.619], ["H", "4e", 0.193, 0.574, 0.033], ["H", "4e", 0.221, 0.665, 0.251], ["H", "4e", 0.267, 0.199, 0.462], ["H", "4e", 0.34, 0.124, 0.135], ["H", "4e", 0.427, 0.204, 0.58], ["H", "4e", 0.434, 0.229, 0.958], ["N", "4e", 0.0579, 0.0863, 0.3461], ["N", "4e", 0.3434, 0.245, 0.5069], ["Br", "4e", 0.3737, 0.6148, 0.705]]}}, "values": {"formation_energy_eV_per_atom": -0.267, "energy_above_hull_meV_per_atom": 84, "cohesive_energy_eV_per_atom": 3.95, "band_gap_eV": 5.25, "gap_is_direct": true, "least_direct_gap_eV": 5.25, "density_g_per_cm3": 1.69, "volume_Å3_per_atom": 8.69, "magnetic_order": "none", "covalent_groups_of_non_metals_per_formula_unit": {"C8H24N4": 1}, "dimensions_of_bonding": 0, "is_polar": false, "nearest_neighbours_Å": {"H–N": 1.02, "C–H": 1.09, "H–Br": 2.3}, "neighbours": {"C1": "2 H at 1.09 and 1.10 Å (106° apart) and 2 C at 1.52 Å (C–C–C 113°)", "C2, C3 and C4": "2 H at 1.09 to 1.10 Å (107 to 108° apart), 1 N at 1.47 to 1.49 Å and 1 C at 1.52 Å (N–C–C 110 to 112°)", "H1, H2, H3, H5, H6, H7, H8 and H10": "1 C at 1.09 to 1.10 Å", "H4, H11 and H12": "1 N at 1.02 to 1.04 Å, facing 1 Br at 2.30 to 2.48 Å (N–H···Br 164 to 172°)", "H9": "1 N at 1.08 Å, facing 1 N at 1.74 Å (N–H···N 176°)", "N1": "1 H at 1.02 Å and 2 C at 1.47 Å (C–N–C 111°)", "N2": "3 H (2 at 1.04 and 1 at 1.08 Å) and 1 C at 1.49 Å", "Br": "2 H at 2.30 Å (90° apart)"}, "lowest_mixture_of_other_formulas": [{"formula": "CH4", "space_group": "I-43m", "share_of_atoms": 0.329, "formation_energy_eV_per_atom": -0.258, "structure_is_from": "the Materials Project"}, {"formula": "NH4Br", "space_group": "P-43m", "share_of_atoms": 0.316, "formation_energy_eV_per_atom": -0.6, "structure_is_from": "the Materials Project"}, {"formula": "NH3", "space_group": "P2_13", "share_of_atoms": 0.21, "formation_energy_eV_per_atom": -0.365, "structure_is_from": "the Materials Project"}, {"formula": "C", "share_of_atoms": 0.145}], "energy_above_that_mixture_meV_per_atom": 84}, "measured": ["Measured at 100 K: a = 5.964 Å, b = 12.573 Å, c = 9.437 Å and β = 100.24° (New Journal of Chemistry, 2000; COD 7051342). The relaxed volume is 5.1% smaller. In the measured cell, the relaxed fractional coordinates put every atom but H within 0.07 Å of its measured place, and every H within 0.29 Å. A measured place of H is often rough, above all where it was found with X-rays, which hardly see H and put it too near the atom that it is bonded to.", "Measured: volume 9.16 Å³/atom (100 K, diffraction)."], "notes_on_the_results": {"notes": ["DFT reaches this structure both by itself and after a learned potential has taken the relaxation's first steps. No distortion of lower symmetry was looked for, except any that an order of spins or orbitals brings, so the crystal may be unstable against one.", "Its volume ends 5% smaller than in the measured structure from which it began. The calculation leaves out thermal and zero-point expansion.", "The strongest bonds, judged by their lengths, form separate C₈H₂₄N₄ groups and single Br atoms, and the shortest contact between those is H–N at 1.74 Å. That joins two of one kind of part, and not parts of different kinds. Between atoms other than H it is N–N at 2.82 Å.", "No moments survive from a start with parallel spins.", "The band gap is direct, at the zone-boundary point k = (0.5, 0, 0). Here k is in the reciprocal axes of the conventional cell."]}, "run_times": {"relaxation_and_ground_state": ["The learned potential PET-MAD, first guess at the structure, which DFT may not use (76 atoms): 60 s on 4 vCPUs (AMD EPYC).", "r²SCAN+rVV10 single point, 2 runs (76 atoms, spin-polarised): 13 s (12 k-points) and 18 s (20 k-points) on 16 vCPUs (AMD EPYC).", "r²SCAN+rVV10 relaxation, 4 runs (76 atoms): from 19 s (12 k-points, 8 steps) to 24 s (12 k-points, 11 steps) on 16 vCPUs (AMD EPYC), summing to 82 s.", "r²SCAN+rVV10 single point with band energies, 3 runs (76 atoms, 20 k-points): from 13 s (bands at 17 k-points) to 23 s (bands at 47 k-points) on 16 vCPUs (AMD EPYC), summing to 56 s.", "Together these used 49 vCPU-minutes."]}}